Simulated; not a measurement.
{"formula": "Na2Np2O7", "space_group": "P2_1/c", "property": "electric field gradients and quadrupole couplings", "method": {"name": "r²SCAN+U (U = 1 eV on Np)", "program": "dft", "known_error": "In our tests on 74 crystals, none a known magnet or with a U, 83 quadrupole couplings lay typically 10% from the measured ones, but small ones can be far off, and in four salts with nearly degenerate d orbitals Fe's Mössbauer splittings were mostly 1.6 to 3 times too large."}, "notes": ["The gradients are for atoms at rest. Vzz is the tensor's principal value of largest size. A coupling is the size of eQVzz/h, for the isotope's tabulated quadrupole moment Q (Stone, IAEA, INDC(NDS)-0833, 2021). A site's number counts its element's sites in the structure's order.", "Spin–orbit coupling is left out, which can move the gradients at and beside Np. In our tests it moved some heavy elements' by next to nothing, and Bi's in Bi₂Se₃ by over half.", "The gradients are those of the magnetic state, whose order, uneven filling of the orbitals or slight distortion can give a site a gradient or an asymmetry that the structure's symmetry forbids. Where it makes a site's atoms differ, the largest is given. An NQR line leaves out the hyperfine field of that order, which would split it.", "The remaining notes are on the crystal's structure and ground state.", "The ground state's moments on neptunium are the spins alone, without the orbital moments that spin–orbit coupling brings. The real moments on neptunium, and their order, may be quite different, or they may vanish.", "With spin–orbit coupling a gap in r²SCAN+U is usually too narrow, so it needn't be nearer the real one than the gap without.", "r²SCAN+U can choose the wrong magnetic order, or give one to a crystal that really has none."], "caution": "Some of these results are doubtful; see the notes after them.", "structure": {"cell": {"a": 6.293, "b": 7.844, "c": 6.906, "beta": 111.86}, "sites": [["Na", "4e", 0.497, 0.1203, 0.7628], ["Np", "4e", 0.0035, 0.1227, 0.2759], ["O", "2a", 0, 0, 0], ["O", "4e", 0.0268, 0.1385, 0.615], ["O", "4e", 0.3116, 0.6364, 0.3287], ["O", "4e", 0.3159, 0.1138, 0.3806]], "relaxed_in": "r²SCAN+U (U = 1 eV on Np)", "starting_structure": "a guess, made by putting other elements into another crystal's structure, and relaxing or resizing it with learned potentials"}, "values": {"sites": {"Na": {"Vzz_1e21_V_per_m2": 0.7, "asymmetry": 0.38, "Vzz_axis": "at 68° to its shortest bond (to O)", "isotope": "23Na", "quadrupole_coupling_size_MHz": 1.75, "highest_NQR_line_MHz": 0.897}, "Np": {"Vzz_1e21_V_per_m2": null}, "O1": {"Vzz_1e21_V_per_m2": -4.91, "asymmetry": 0.46, "isotope": "17O", "quadrupole_coupling_size_MHz": 3.04, "highest_NQR_line_MHz": 0.878}, "O2": {"Vzz_1e21_V_per_m2": -5.39, "asymmetry": 0.07, "isotope": "17O", "quadrupole_coupling_size_MHz": 3.34, "highest_NQR_line_MHz": 1.0}, "O3": {"Vzz_1e21_V_per_m2": 3.43, "asymmetry": 0.28, "isotope": "17O", "quadrupole_coupling_size_MHz": 2.13, "highest_NQR_line_MHz": 0.629}, "O4": {"Vzz_1e21_V_per_m2": 3.48, "asymmetry": 0.26, "isotope": "17O", "quadrupole_coupling_size_MHz": 2.15, "highest_NQR_line_MHz": 0.637}}}, "ground_state": {"method": "r²SCAN+U", "program": "dft", "energy_above_hull_meV_per_atom": 5, "magnetic_order": "antiferromagnetic"}, "notes_on_the_results": {"notes": ["In 10²¹ V/m², Vzz comes out as −75.8 (asymmetry 0.91) at Np. That isn't given as a value, since the f shell may be partly filled, and this calculation can't be relied on for which of its orbitals are filled.", "Where the asymmetry is near 1, Vzz's sign and axis say little.", "The remaining notes are on the crystal's structure and ground state.", "The crystal lies 5 meV per atom above another structure of this formula, one built by analogy with a form of Na₂U₂O₇, in space group C2/m.", "The electrons with a U may settle in several states, and this is the lowest that a search found in this cell."]}, "run_times": {"this_property": ["r²SCAN+U single point with electric field gradients (22 atoms, 120 k-points, spin-polarised): 3.1 min on 16 vCPUs (Intel Xeon)."]}}